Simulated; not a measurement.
{"defect": "a vacancy of O", "place": "3.8 Å into the ZnO from interface 1, ZnO(11-20) under amorphous Al₂O₃", "stack": "amorphous Al₂O₃ on ZnO(11-20)", "series": ["the O vacancy in a stack of amorphous Al₂O₃ on ZnO(11-20), by its depth at interface 1, ZnO(11-20) under amorphous Al₂O₃"], "model": "The clean cell has 253 atoms and is 11.2 × 10.4 Å in the plane. It repeats 13 Å of ZnO and 12 Å of amorphous Al₂O₃, with no vacuum. The periodic stack has 13 Å of ZnO(11-20), at its own lattice, and 12 Å of amorphous Al₂O₃, with two abrupt interfaces and no hydrogen. The glass was melted and quenched between the crystal's faces, with springs to keep the crystal whole, on the learned potential NEP89, and then annealed on the learned potential PET-MAD, while a restraint kept the layers from polarising along the normal. This one was chosen from 8 that r²SCAN relaxed, by their energies, gaps, built-in fields and odd coordinations. r²SCAN aged it by keeping whichever of 210 local disturbances lowered it without ordering the glass further, and relaxed its atoms and its period. One that lowered it by 0.3 eV, at rough settings, wasn't kept. It is one model of many possible local structures. The disorder of so small a cell leaves a built-in field of about 0.7 V/nm in the film, in HSE06, which shifts its levels with depth.", "method": "Plane-wave PAW DFT in our DFT code, with waves that fade out about a cutoff of 510 eV and end at 561, the one k-point (¼, ¼, ¼) and 0.01 eV of Gaussian smearing. The meta-GGA r²SCAN and the screened hybrid HSE06 each relaxed all the atoms, at a fixed lattice. The learned potential PET-MAD, which knows no charge, relaxed 58 starts near this site and proposed 23 forms. Rough neutral single points, and then the relaxed states' orbitals, suggested which charges could be stable with the Fermi level between about 0.0 and 2.8 eV on HSE06's scale below. No charge past ±4 was tried, nor past ±2 in a cell that differs from the clean one only by an O atom or an added H. r²SCAN relaxed the likeliest forms, and some that were built by rule, with the charge +2, +1, 0 or −1. In each charge that it held, it also relaxed any new form among the lowest two that another learned potential found from those forms and 32 or more distortions. That search had two rounds, whose starts and forms are counted together, repeats included. The second had more and other distortions, and handed up to twice as many forms to r²SCAN. HSE06 relaxed the lowest of them and further starts, with the charge +2, +1, 0 or −1. Each charge's lowest state was then solved again, in every functional, with a free spin and a search for lower electronic states. A charge counts only if it stays at the defect. Its periodic images are removed by this study's own solution of Komsa and Pasquarello's model, with a Gaussian charge and a fitted dipole between layers of calculated permittivity, lined up at the far atoms. As a check, HSE06 relaxed each state again in a cell of twice the area, without that search. A layer's band edges are calculated apart, in the same functional on a k-mesh, and lined up by the potential at its inner atoms. They are the bulk material's, and lack a thin layer's confinement, though a monolayer's are those of the lone sheet. A crystal's have r²SCAN's shift from spin–orbit coupling, which nothing else has, and a glass's lie in the tails of its bands. No energy has vibrations or temperature.", "known_errors": "Against 10 measured levels of dangling bonds at Si and SiC under SiO₂, HSE06 was 0.58 eV off on average (28% of the gap). That failed our check, as it did no better between like cases than predicting no change. On Si its +1/0 levels were on average 0.31 eV too low (28%), and its 0/−1 levels 0.13 eV too high (12%). On SiC those of a C adatom over a second-layer C, which may not be the measured centre, were 2.01 eV too high (62%). Against 46 measured levels of main-group defects in bulk crystals, placed in the middle of such stacks' channels, HSE06 gave a value for 43, and was 0.13 eV off on average (7% of the gap). That missed our marks, but beat predicting no change between like cases. Against 24 measured levels of transition metals placed likewise, HSE06 was 0.18 eV off on average (13% of the gap). That passed our check. Against 9 measured levels in insulators, which are less surely assigned, HSE06 gave a value for 7, and was 0.54 eV off on average (8% of the insulator's calculated gap), mostly too low. That missed our marks, but beat predicting no change between like cases. Against 36 measured valence offsets at insulators, HSE06 was 0.73 eV off on average (36% of their size), mostly too low. That missed our marks, but beat predicting no change between like cases. HSE06's isotropic hyperfine couplings were a median of 22% from 9 measured ones. That missed our marks, but beat predicting no change between like cases. This stack's HSE06 barrier for holes from ZnO into amorphous Al₂O₃, as a mean over its interfaces, is 0.93 eV (85%) under the median of 2 laboratories' measurements. A 4×4 k-mesh moved r²SCAN's formation energies of seven defects by up to 0.03 eV (about 1%) in a stack on Si that is 12 Å wide, and a Si vacancy's by 0.18 eV (about 5%) in one of 11 Å. The search for forms had one round unless the method says two, and it can miss a lower one, above all in a glass. After one round, a harder search put some charge over 0.1 eV lower in r²SCAN in 18 of 70 random defects, by 0.55 eV on average (19% of those formation energies) and up to 1.3. After two, a third round did so in 8 of 50 others, by 0.47 eV on average (23% of those formation energies) and up to 1.0. A state with fewer than two unpaired electrons had our DFT code's light search for lower electronic states, and its standard one lowered none of 180 such states. In 139 defects, VASP's r²SCAN levels on the same structures differed by 0.02 eV on average (0.8% of the first layer's HSE06 gap).", "notes": ["In HSE06 the valence band of amorphous Al₂O₃ reaches into the gap of ZnO, to 0.25 eV, so a level or a Fermi level under that lies in that band."], "conventions": "Edges, levels and orbitals count from each functional's own valence edge of ZnO, where that layer comes nearest to the defect. A formation energy has the Fermi level there, and exchanges atoms with O₂ molecules. Atoms keep their numbers in the clean stack. The near atoms' places count from the defect's centre, with z across the layers. Each is at its periodic image nearest that, so a bond may cross the cell's edge. An IAO charge is an atom's charge in our DFT code's intrinsic atomic orbitals. A distortion includes any shift of whole layers against each other, which so small a cell can exaggerate.", "the_site_in_the_clean_stack_in_HSE06": {"atoms": [{"atom": "O96", "bonds_angstrom": ["Zn 1.967", "Zn 1.976", "Zn 1.982", "Zn 1.989"], "bond_angles_degrees": [106.8, 108.1, 108.2, 109.5, 111.0, 113.0], "iao_charge": -1.44}], "distances_between_its_neighbours_angstrom": [3.19, 3.21, 3.21, 3.23, 3.26, 3.29]}, "band_edges_eV": {"HSE06": {"ZnO": {"valence": 0.0, "conduction": 2.52}, "amorphous Al₂O₃": {"valence": 0.25, "conduction": 5.68}}, "HISS": {"ZnO": {"valence": 0.0, "conduction": 3.44}, "amorphous Al₂O₃": {"valence": 0.16, "conduction": 6.67}}, "TASK": {"ZnO": {"valence": 0.0, "conduction": 2.21}, "amorphous Al₂O₃": {"valence": 0.04, "conduction": 6.16}}, "r²SCAN": {"ZnO": {"valence": 0.0, "conduction": 1.24}, "amorphous Al₂O₃": {"valence": 0.13, "conduction": 4.5}}, "G₀W₀ from HSE06, in the bulk crystal, on HSE06's scale, with no like correction to the defect's levels": {"known_error": "G₀W₀'s edges aren't shown to be better than the hybrids'. It has no vertex terms or vibrations, its gap of Si is 1.41 eV, or 26% over the 1.12 measured at room temperature, and a start from r²SCAN made seven crystals' gaps 6 to 15% narrower.", "ZnO": {"valence": -1.18, "conduction": 2.63}}}, "lowest held charges as the Fermi level rises through the gap of ZnO": {"HSE06": ["+2", "0"], "HISS": ["+2", "0"], "TASK": ["+2", "0"], "r²SCAN": ["+2", "0"]}, "charge_transition_levels": [{"charges": "+2/+1", "eV": {"HSE06": 2.05, "HISS": 2.62, "TASK": 1.07, "r²SCAN": 1.08}, "against ZnO": {"in the gap": ["HSE06", "HISS", "TASK", "r²SCAN"]}, "in_HSE06": {"both_charges_can_be_the_lowest": false, "mass_weighted_distortion_angstrom_root_u": 6.8, "from the edges of ZnO, eV": {"over_valence": 2.05, "under_conduction": 0.47}, "from the edges of amorphous Al₂O₃, eV": {"over_valence": 1.8, "under_conduction": 3.63}, "at the fixed atoms of charge +2": {"vertical_level_eV": 2.88, "relaxation_energy_eV": 0.83}, "at the fixed atoms of charge +1": {"vertical_level_eV": 0.63, "relaxation_energy_eV": 1.42}, "eV in a cell of twice the area": 2.01}}, {"charges": "+2/0", "eV": {"HSE06": 1.72, "HISS": 2.31, "TASK": 0.63, "r²SCAN": 0.73}, "against ZnO": {"in the gap": ["HSE06", "HISS", "TASK", "r²SCAN"]}, "in_HSE06": {"both_charges_can_be_the_lowest": true, "mass_weighted_distortion_angstrom_root_u": 12.7, "note": "The two charges differ in their bonds, so the distortion and any relaxation energy include that rebonding, which may have a barrier.", "from the edges of ZnO, eV": {"over_valence": 1.72, "under_conduction": 0.81}, "from the edges of amorphous Al₂O₃, eV": {"over_valence": 1.47, "under_conduction": 3.97}, "eV in a cell of twice the area": 1.69}}, {"charges": "+1/0", "eV": {"HSE06": 1.39, "HISS": 1.99, "TASK": 0.19, "r²SCAN": 0.39}, "against ZnO": {"in the gap": ["HSE06", "HISS", "TASK", "r²SCAN"]}, "in_HSE06": {"both_charges_can_be_the_lowest": false, "mass_weighted_distortion_angstrom_root_u": 6.0, "note": "The two charges differ in their bonds, so the distortion and any relaxation energy include that rebonding, which may have a barrier.", "from the edges of ZnO, eV": {"over_valence": 1.39, "under_conduction": 1.14}, "from the edges of amorphous Al₂O₃, eV": {"over_valence": 1.14, "under_conduction": 4.3}, "at the fixed atoms of charge +1": {"vertical_level_eV": 2.6, "relaxation_energy_eV": 1.22}, "at the fixed atoms of charge 0": {"vertical_level_eV": 0.16, "relaxation_energy_eV": 1.22}, "eV in a cell of twice the area": 1.37}}], "U = E(q+1) + E(q−1) − 2E(q), in eV, by q": {"+1": {"HSE06": -0.66, "HISS": -0.63, "TASK": -0.88, "r²SCAN": -0.7}}, "charge_states": [{"charge": "+2", "formation_energy_eV": {"HSE06": 0.54, "HISS": -0.14, "r²SCAN": 2.66}, "in_HSE06": {"net_spin_moment_mu_B": 0, "atoms": [{"atom": "Zn52", "bonds_angstrom": {"O110": 1.906, "O105": 1.92, "O203": 1.995}, "bond_angles_degrees": [116.0, 119.9, 124.0], "iao_charge": 1.45, "iao_charge_in_the_clean_stack": 1.46}, {"atom": "Zn42", "bonds_angstrom": {"O100": 1.888, "O75": 1.888, "O83": 1.898}, "bond_angles_degrees": [116.3, 119.9, 120.2], "iao_charge": 1.42, "iao_charge_in_the_clean_stack": 1.45}, {"atom": "Zn48", "bonds_angstrom": {"O98": 1.875, "O71": 1.881, "O86": 1.893}, "bond_angles_degrees": [118.3, 119.0, 121.2], "iao_charge": 1.42, "iao_charge_in_the_clean_stack": 1.45}, {"atom": "Zn34", "bonds_angstrom": {"O77": 1.88, "O74": 1.889, "O66": 1.902}, "bond_angles_degrees": [116.6, 118.7, 121.5], "iao_charge": 1.42, "iao_charge_in_the_clean_stack": 1.45}], "distances_across_the_defect_angstrom": {"Zn42–Zn34": 3.97, "Zn42–Zn48": 3.98, "Zn48–Zn34": 4.0, "Zn52–Zn42": 4.15, "Zn52–Zn48": 4.18, "Zn52–Zn34": 4.23}, "largest_move_of_a_host_atom_angstrom": {"within 5 Å": 0.67, "beyond": 0.19}, "localised_orbitals": [{"eV": 2.61, "spin": "both", "filling": 0.0, "share_on_the_near_atoms": 0.42, "largest_shares": {"Zn42": 0.06, "Zn34": 0.06, "Zn48": 0.05, "Zn52": 0.04}}, {"eV": 3.48, "spin": "both", "filling": 0.0, "share_on_the_near_atoms": 0.41, "largest_shares": {"Zn42": 0.07, "Zn52": 0.06, "Zn48": 0.05, "Zn34": 0.05}}], "included_correction_for_periodic_images_eV": 0.35, "near_atoms_angstrom": {"Zn42": [-2.28, 0.83, -0.04], "Zn48": [-0.01, -2.44, -0.09], "Zn34": [1.15, 0.85, -2.04], "Zn52": [1.22, 0.85, 2.19], "O98": [0.94, -2.61, 1.52], "O100": [-2.74, 0.0, 1.59], "O86": [-1.9, -2.56, -0.03], "O110": [0.95, 2.62, 1.55], "O71": [0.93, -2.55, -1.72], "O74": [2.81, 0.04, -1.62], "O105": [2.83, -0.02, 1.61], "O83": [-1.86, 2.68, -0.08], "O77": [-0.03, 0.08, -3.27], "O75": [-2.82, 0.06, -1.68], "Zn47": [0.02, 3.29, -0.03], "O66": [0.93, 2.71, -1.69], "O203": [0.01, -0.07, 3.48]}}, "change of HSE06's formation energy in a cell of twice the area, eV": 0.05, "higher_forms_without_the_electronic_search": {"r²SCAN": [{"eV_higher": 0.32, "net_spin_moment_mu_B": 0, "new_bonds_angstrom": {"Zn52–O98": 2.08}, "broken_bonds_angstrom": {"Zn51–O98": 3.57}}]}}, {"charge": "+1", "formation_energy_eV": {"HSE06": 2.59, "HISS": 2.48, "r²SCAN": 3.74}, "in_HSE06": {"net_spin_moment_mu_B": 1, "atoms": [{"atom": "Zn52", "bonds_angstrom": {"O110": 1.925, "O105": 1.931, "O203": 2.024}, "bond_angles_degrees": [112.2, 116.7, 116.7], "iao_charge": 1.31, "iao_charge_in_the_clean_stack": 1.46}, {"atom": "Zn42", "bonds_angstrom": {"O100": 1.933, "O75": 1.933, "O83": 1.94}, "bond_angles_degrees": [109.8, 112.6, 113.8], "iao_charge": 1.26, "iao_charge_in_the_clean_stack": 1.45}, {"atom": "Zn48", "bonds_angstrom": {"O98": 1.913, "O71": 1.921, "O86": 1.93}, "bond_angles_degrees": [111.8, 112.3, 114.6], "iao_charge": 1.27, "iao_charge_in_the_clean_stack": 1.45}, {"atom": "Zn34", "bonds_angstrom": {"O77": 1.916, "O74": 1.924, "O66": 1.933}, "bond_angles_degrees": [111.0, 112.9, 116.1], "iao_charge": 1.3, "iao_charge_in_the_clean_stack": 1.45}], "distances_across_the_defect_angstrom": {"Zn42–Zn48": 3.34, "Zn48–Zn34": 3.4, "Zn42–Zn34": 3.41, "Zn52–Zn48": 3.47, "Zn52–Zn42": 3.53, "Zn52–Zn34": 3.62}, "largest_move_of_a_host_atom_angstrom": {"within 5 Å": 0.23, "beyond": 0.07}, "hirshfeld_spins": {"Zn42": 0.17, "Zn48": 0.16, "Zn34": 0.13, "Zn52": 0.13}, "hyperfine_couplings_MHz": [{"atom": "Zn42", "isotope": "Zn-67", "isotropic": 83.4, "principal_values": [76.8, 77.0, 96.3]}, {"atom": "Zn48", "isotope": "Zn-67", "isotropic": 63.9, "principal_values": [57.5, 57.8, 76.3]}, {"atom": "Zn52", "isotope": "Zn-67", "isotropic": 59.1, "principal_values": [54.1, 54.5, 68.7]}, {"atom": "Zn34", "isotope": "Zn-67", "isotropic": 50.8, "principal_values": [45.6, 45.8, 61.1]}], "localised_orbitals": [{"eV": 1.05, "spin": "up", "filling": 1.0, "share_on_the_near_atoms": 0.87, "largest_shares": {"Zn42": 0.16, "Zn48": 0.15, "Zn52": 0.13, "Zn34": 0.12}}, {"eV": 2.31, "spin": "down", "filling": 0.0, "share_on_the_near_atoms": 0.75, "largest_shares": {"Zn42": 0.13, "Zn48": 0.12, "Zn34": 0.11, "Zn52": 0.11}}, {"eV": 4.48, "spin": "up", "filling": 0.0, "share_on_the_near_atoms": 0.41, "largest_shares": {"Zn52": 0.1, "Zn34": 0.07, "O203": 0.04, "Zn48": 0.03}}, {"eV": 5.0, "spin": "up", "filling": 0.0, "share_on_the_near_atoms": 0.43, "largest_shares": {"Zn48": 0.07, "Zn34": 0.07, "Zn52": 0.05, "Zn42": 0.04}}], "included_correction_for_periodic_images_eV": 0.1, "near_atoms_angstrom": {"Zn48": [-0.02, -2.04, -0.08], "Zn42": [-1.95, 0.68, -0.05], "Zn34": [0.99, 0.72, -1.78], "Zn52": [1.04, 0.65, 1.83], "O110": [0.95, 2.55, 1.53], "O98": [0.92, -2.59, 1.49], "O100": [-2.74, 0.0, 1.57], "O86": [-1.88, -2.55, -0.04], "O71": [0.91, -2.54, -1.69], "O83": [-1.86, 2.62, -0.08], "O74": [2.78, 0.03, -1.62], "O105": [2.82, -0.05, 1.58], "Zn47": [0.01, 3.25, -0.04], "O75": [-2.8, 0.05, -1.66], "O77": [-0.03, 0.07, -3.26], "O66": [0.92, 2.65, -1.69], "O203": [0.0, -0.06, 3.42]}}, "change of HSE06's formation energy in a cell of twice the area, eV": 0.02, "higher_forms_without_the_electronic_search": {"r²SCAN": [{"eV_higher": 0.4, "net_spin_moment_mu_B": 1, "new_bonds_angstrom": {"Zn52–O98": 2.09}, "broken_bonds_angstrom": {"Zn51–O98": 3.43}}]}}, {"charge": "0", "formation_energy_eV": {"HSE06": 3.98, "HISS": 4.47, "r²SCAN": 4.13}, "in_HSE06": {"net_spin_moment_mu_B": 0, "atoms": [{"atom": "Zn52", "bonds_angstrom": {"O110": 1.974, "O105": 1.989, "O203": 2.182}, "bond_angles_degrees": [104.3, 105.2, 105.3], "iao_charge": 1.13, "iao_charge_in_the_clean_stack": 1.46}, {"atom": "Zn42", "bonds_angstrom": {"O100": 1.989, "O83": 1.992, "O75": 1.994, "Zn48": 2.86}, "bond_angles_degrees": [94.5, 95.5, 102.2, 105.0, 105.6, 148.8], "iao_charge": 1.16, "iao_charge_in_the_clean_stack": 1.45}, {"atom": "Zn48", "bonds_angstrom": {"O98": 1.969, "O71": 1.985, "O86": 1.995, "Zn42": 2.86}, "bond_angles_degrees": [77.9, 103.1, 104.2, 105.4, 126.5, 128.4], "iao_charge": 1.14, "iao_charge_in_the_clean_stack": 1.45}, {"atom": "Zn34", "bonds_angstrom": {"O77": 1.974, "O74": 1.98, "O66": 1.985}, "bond_angles_degrees": [103.1, 105.2, 107.9], "iao_charge": 1.2, "iao_charge_in_the_clean_stack": 1.45}], "distances_across_the_defect_angstrom": {"Zn42–Zn48": 2.86, "Zn52–Zn48": 2.86, "Zn48–Zn34": 2.9, "Zn42–Zn34": 2.94, "Zn52–Zn42": 2.96, "Zn52–Zn34": 2.99}, "new_bonds_angstrom": {"Zn42–Zn48": 2.86}, "largest_move_of_a_host_atom_angstrom": {"within 5 Å": 0.23, "beyond": 0.03}, "localised_orbitals": [{"eV": 0.56, "spin": "both", "filling": 1.0, "share_on_the_near_atoms": 0.83, "largest_shares": {"Zn52": 0.13, "Zn48": 0.13, "Zn42": 0.12, "Zn34": 0.11}}, {"eV": 4.66, "spin": "both", "filling": 0.0, "share_on_the_near_atoms": 0.41, "largest_shares": {"Zn52": 0.1, "Zn34": 0.07, "Zn48": 0.04, "Zn42": 0.04}}, {"eV": 5.23, "spin": "both", "filling": 0.0, "share_on_the_near_atoms": 0.4, "largest_shares": {"Zn48": 0.07, "Zn34": 0.06, "Zn52": 0.05, "Zn42": 0.04}}], "included_correction_for_periodic_images_eV": 0.0, "near_atoms_angstrom": {"Zn48": [-0.01, -1.74, -0.06], "Zn52": [0.88, 0.52, 1.45], "Zn42": [-1.68, 0.58, -0.04], "Zn34": [0.86, 0.61, -1.53], "O110": [0.96, 2.49, 1.49], "O98": [0.92, -2.6, 1.45], "O100": [-2.73, 0.0, 1.55], "O86": [-1.83, -2.55, -0.03], "O71": [0.89, -2.54, -1.64], "O83": [-1.84, 2.56, -0.07], "O105": [2.78, -0.05, 1.55], "O74": [2.75, 0.02, -1.61], "O75": [-2.77, 0.04, -1.62], "O66": [0.92, 2.58, -1.68], "O77": [-0.02, 0.06, -3.22], "Zn47": [0.01, 3.24, -0.05], "O203": [0.0, -0.06, 3.37]}}, "change of HSE06's formation energy in a cell of twice the area, eV": 0.0}], "to_add_to_HSE06's_formation_energies_eV": {"with O from ZnO that is in equilibrium with the element Zn": -3.1}, "charges_tried_and_not_held": {"HSE06": {"−1": "an electron lay in the stack's own empty states, wholly or in part"}, "r²SCAN": {"−1": "an electron lay in the stack's own empty states, wholly or in part"}}, "agreement_of_the_functionals": {"formation_energies_of_one_sign": "2 of 3"}, "run_times": ["r²SCAN relaxation in our DFT code (253 atoms): 73 s on 16 vCPUs (AMD EPYC).", "search of the defect's forms with the learned potential PET-MAD, 2 runs (252 atoms): 144 to 154 s each on 16 vCPUs (Intel Xeon).", "r²SCAN single point with a search for lower states in our DFT code (253 atoms): 106 s on 16 vCPUs (AMD EPYC).", "r²SCAN rough single points on the proposed forms in our DFT code, 4 runs (252 atoms): 71 to 131 s each on 16 vCPUs (AMD EPYC, Intel Xeon, Intel Xeon 6975P-C).", "r²SCAN relaxation in our DFT code, 20 runs (252 atoms): 10 to 19 s each on one H100.", "relaxations with a learned potential, and not DFT, 6 runs (252 atoms): 8 to 16 s each on one shared H100.", "r²SCAN single point with a search for lower states in our DFT code, 3 runs (252 atoms): 11 to 12 s each on one H100.", "HSE06 relaxation in our DFT code (253 atoms): 286 s on 16 vCPUs (AMD EPYC).", "HSE06 single point with a search for lower states in our DFT code (253 atoms): 45 s on one H200.", "HSE06 relaxation in our DFT code, 7 runs (252 to 505 atoms): 14 to 58 s each on one H100.", "HSE06 single point with a search for lower states in our DFT code, 7 runs (252 atoms): 32 to 40 s each on one H100.", "HISS single point with a search for lower states in our DFT code, 3 runs (252 atoms): 46 to 50 s each on one H100.", "HISS single point with a search for lower states in our DFT code (253 atoms): 56 s on one H200.", "TASK single point with a search for lower states in our DFT code, 3 runs (252 atoms): 11 to 13 s each on one H100.", "TASK single point with a search for lower states in our DFT code (253 atoms): 144 s on 16 vCPUs (AMD EPYC).", "HSE06 relaxation in our DFT code (506 atoms): 1,159 s on 60 vCPUs (Intel Xeon)."]}